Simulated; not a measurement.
{"formula": "LaCdSbO", "space_group": "P4/nmm", "property": "relaxed structure and formation energy", "method": {"name": "r²SCAN", "program": "dft", "known_error": "On compounds other than oxides and halides in our tests, it missed measured formation enthalpies by 0.06 eV per atom and volumes by 1.6% on average. Its competing phases and elements may have used any of our builds. Put on one zero, their energies agreed within 0.13 meV per atom in nine of ten, but about one magnetic run in fifty ended in another state."}, "notes": ["A learned potential took the relaxation's first steps, and DFT finished it. No distortion of lower symmetry was looked for, except any that an order of spins or orbitals brings, so the crystal may be unstable against one.", "The values with spin–orbit coupling rest on a further run, with no atom moved. All the others leave it out.", "The hull is built from a list of measured and predicted phases of these elements, in the same method. Most of those were relaxed by a learned potential and then loosely by DFT, which in a few left the potential's cell as it was.", "Our list of phases has no other structure of this formula, so none was compared.", "With spin–orbit coupling a gap in r²SCAN is usually too narrow, so it needn't be nearer the real one than the gap without."], "caution": "Some of these results are doubtful; see the notes after them.", "values": {"formation_energy_eV_per_atom": -1.918, "energy_above_hull_meV_per_atom": 0, "cohesive_energy_eV_per_atom": 4.52, "band_gap_eV": 1.08, "gap_is_direct": false, "least_direct_gap_eV": 1.1, "density_g_per_cm3": 6.98, "volume_Å3_per_atom": 23.15, "magnetic_order": "none", "formation_energy_with_spin_orbit_eV_per_atom": -1.919, "band_gap_with_spin_orbit_eV": 0.83, "least_direct_gap_with_spin_orbit_eV": 0.9, "dimensions_of_bonding": 3, "is_polar": false, "nearest_neighbours_Å": {"La–O": 2.44, "Cd–Sb": 2.91}, "neighbours": {"La": "4 O at 2.44 Å, 4 Sb at 3.60 Å and 4 La at 3.78 Å [1 more Sb at 4.07 Å]", "Cd": "4 Sb at 2.91 Å and 4 Cd at 3.07 Å", "Sb": "4 Cd at 2.91 Å and 4 La at 3.60 Å [1 more La at 4.07 Å]", "O": "4 La at 2.44 Å [OLa₄ tetrahedron, angles 102 to 126°]"}, "lowest_mixture_of_other_formulas": [{"formula": "La2SbO2", "space_group": "Cmce", "share_of_atoms": 0.625, "formation_energy_eV_per_atom": -2.971, "structure_is_from": "our own calculations"}, {"formula": "Cd3Sb2", "space_group": "P4_2/nmc", "share_of_atoms": 0.312, "formation_energy_eV_per_atom": -0.087, "structure_is_by_analogy": true}, {"formula": "Cd", "share_of_atoms": 0.062}], "energy_above_that_mixture_meV_per_atom": -34}, "structure": {"origin_choice": 2, "cell": {"a": 4.348, "c": 9.797}, "sites": [["La", "2c", 0.25, 0.25, 0.3878], ["Cd", "2a", 0.75, 0.25, 0], ["Sb", "2c", 0.25, 0.25, 0.8032], ["O", "2b", 0.75, 0.25, 0.5]], "relaxed_in": "r²SCAN", "before_relaxation": {"source": "a calculated one, made by putting other elements into a structure from the Materials Project or the Crystallography Open Database and relaxing it with the learned potential PET-OMat", "space_group": "P4/nmm", "origin_choice": 2, "cell": {"a": 4.367, "c": 9.742}, "sites": [["La", "2c", 0.25, 0.25, 0.3872], ["Cd", "2a", 0.75, 0.25, 0], ["Sb", "2c", 0.25, 0.25, 0.7992], ["O", "2b", 0.75, 0.25, 0.5]]}}, "notes_on_the_results": {"notes": ["Through its 4 O, La shares edges with 4 La, and corners with 4 La (La–O–La 126°). That count leaves out Cd and Sb.", "The formation energy is relative to double hcp La, hcp Cd, rhombohedral Sb and O₂ molecules.", "The relaxed crystal is itself among the listed phases, one from Alexandria.", "No moments survive from a start with parallel spins.", "The band gap is indirect, from Γ to a point near k = (0.48, 0.43, 0). The least direct gap lies at Γ. Here k is in the reciprocal axes of the conventional cell.", "Without spin–orbit coupling, a narrow gap in r²SCAN of a compound of Sb, Te, Hg or Tl can be too wide as well as too narrow."]}, "run_times": {"relaxation_and_ground_state": ["r²SCAN single point, 3 runs (8 atoms): from 6 s (196 k-points) to 18 s (64 k-points, spin-polarised) on 4 vCPUs, summing to 30 s.", "r²SCAN relaxation (8 atoms, 64 k-points, 6 steps): 21 s on 4 vCPUs (Intel Xeon Platinum 8124M).", "r²SCAN single point with band energies, 2 runs (8 atoms, 64 k-points): 17 s (bands at 10 k-points) and 23 s (bands at 59 k-points) on 4 vCPUs (Intel Xeon).", "r²SCAN+SOC single point with band energies (8 atoms, 32 k-points, bands at 12 k-points): 20 s on 4 vCPUs (Intel Xeon).", "r²SCAN+SOC single point with band energies (8 atoms, 32 k-points, with a search for the band edges over many further k-points): 10 s on 16 vCPUs (Intel Xeon).", "Together these used 10 vCPU-minutes."]}}